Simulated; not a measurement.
{"formula": "PdAsS", "space_group": "P2_13", "property": "optical response and colour of a metal", "method": {"name": "r²SCAN", "program": "dft", "known_error": "In our tests on 21 metals, its reflectance near 633 nm missed the measured one by 4 percentage points in the median, but by 19 to 28 in copper, TiN and AuAl₂, and in an earlier test by 38 in VN."}, "notes": ["The spectrum is that of independent particles, without local fields or spin–orbit coupling. The free electrons' damping isn't calculated, but taken as 0.1 eV. The transitions between bands are smeared by 0.1 eV, and their lifetimes, which would smooth peaks and dips, are left out.", "A reflectance is a flat surface's at normal incidence, and the colour is that of its mirror reflection in daylight. They and ε are means over polarisations. The film is free-standing and has that mean ε, and the sunlight is AM1.5G. The sphere is far smaller than the wavelength, and a value for a range is a mean over photon energy. The dip is the lowest clear local minimum from 390 to 750 nm, and its place is only rough.", "The lowest plasmon is taken as the first energy at which ε₁ rises through zero with an ε₂ under 2, or under 5 if that zero is sharp. The strongest peak of energy loss can lie far higher. Over 8 eV ε₁ often grazes zero, so the plasmon can be many eV wide, and another zero could have counted. Its energy hasn't been tested against measurement."], "values": {"unscreened_plasma_energy_of_free_electrons_eV": 2.93, "lowest_plasmon_eV": 20.26, "interband_onset_eV": null, "reflectance_percent": {"450 nm": 44, "550 nm": 36, "633 nm": 45, "650 nm": 46}, "permittivity_at_633_nm": {"ε1": 1.7, "ε2": 13}, "dip_in_reflectance": {"wavelength_nm": 540, "reflectance_percent": 36}, "interband_ε2": {"0.5 eV": 89, "0.75 eV": 27, "1 eV": 16, "1.25 eV": 16, "1.5 eV": 19, "2 eV": 13, "3 eV": 15, "5 eV": 6.0}, "colour_CIELAB": {"L*": 69, "a*": 8, "b*": -6, "C*": 10}, "sunlight_absorbed_by_an_opaque_piece_percent": 50, "daylight_through_a_10_nm_film_percent": 38, "absorption_of_a_small_sphere_in_water_um2_per_um3": {"400 to 700 nm": 14, "700 to 1350 nm": 7.2}, "mean_interband_ε2_from_800_to_2500_nm": 26}, "structure": {"cell": {"a": 5.992}, "sites": [["Pd", "4a", 0.2491, 0.2491, 0.2491], ["As", "4a", 0.6381, 0.6381, 0.6381], ["S", "4a", 0.8563, 0.8563, 0.8563]], "relaxed_in": "r²SCAN", "starting_structure": "a measured one from the Crystallography Open Database"}, "ground_state": {"method": "r²SCAN", "program": "dft", "energy_above_hull_meV_per_atom": 0, "magnetic_order": "none"}, "notes_on_the_results": {"notes": ["The mean ε₁ first rises through zero at 0.31 eV, but with an ε₂ of 111 that is too damped to count as a plasmon. The lowest zero that is sharp, or has little loss, is the plasmon at 20.26 eV.", "Up to 8 eV, the mean ε₂ of the transitions between bands has local peaks of 20 at 1.5 eV and 16 at 3.2 eV. It is already over 1 at 0.3 eV, the lowest energy that is looked at, so no onset is given. A clear window, in which it stays under 1 just above the plasmon, is looked for only where the plasmon lies under 5 eV.", "Between 0.5 and 5 eV, a small sphere of it in water absorbs with its most prominent peak at 4.24 eV, where its cross-section for each volume is 70 μm² per μm³ and ε is −2.2 + 6.2i. The sphere's plasmon needs ε₁ near −3.5 and a small ε₂."]}, "run_times": {"this_property": ["r²SCAN single point with independent-particle optics (12 atoms, 250 k-points, 84 empty bands): 34 min on 4 vCPUs (Intel Xeon)."]}}